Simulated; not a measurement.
{"formula": "Ge2Sb2Te5", "space_group": "P-3m1", "property": "relaxed structure and formation energy", "method": {"name": "r²SCAN+rVV10", "program": "dft", "known_error": "On layered crystals in our tests, it missed measured formation enthalpies by 0.08 eV per atom and volumes by 1.9% on average."}, "notes": ["A learned potential took the relaxation's first steps, and DFT finished it. No distortion of lower symmetry was looked for, except any that an order of spins or orbitals brings, so the crystal may be unstable against one.", "The values with spin–orbit coupling rest on a further run, with no atom moved. All the others leave it out.", "The hull is built from a list of measured and predicted phases of these elements, in the same method. Most of those were relaxed by a learned potential and then loosely by DFT, which in a few left the potential's cell as it was.", "A label such as Te1 counts that element's sites, in the structure's order.", "The formation energy is relative to diamond Ge, rhombohedral Sb and trigonal Te."], "caution": "Some of these results are doubtful; see the notes after them.", "structure": {"cell": {"a": 4.212, "c": 17.708}, "sites": [["Ge", "2c", 0, 0, 0.3343], ["Sb", "2d", "1/3", "2/3", 0.1138], ["Te", "1a", 0, 0, 0], ["Te", "2d", "1/3", "2/3", 0.4136], ["Te", "2d", "1/3", "2/3", 0.7877]], "relaxed_in": "r²SCAN+rVV10", "before_relaxation": {"source": "a calculated one from the Materials Project", "space_group": "P-3m1", "cell": {"a": 4.265, "c": 17.999}, "sites": [["Ge", "2c", 0, 0, 0.3323], ["Sb", "2d", "1/3", "2/3", 0.1127], ["Te", "1a", 0, 0, 0], ["Te", "2d", "1/3", "2/3", 0.411], ["Te", "2d", "1/3", "2/3", 0.7901]]}}, "values": {"formation_energy_eV_per_atom": -0.075, "energy_above_hull_meV_per_atom": 29, "cohesive_energy_eV_per_atom": 2.99, "band_gap_eV": 0.0, "states_at_fermi_level_per_eV_per_atom": 0.06, "unenhanced_sommerfeld_coefficient_mJ_per_K2_per_mol_of_atoms": 0.14, "density_g_per_cm3": 6.27, "volume_Å3_per_atom": 30.23, "magnetic_order": "none", "formation_energy_with_spin_orbit_eV_per_atom": -0.07, "band_gap_with_spin_orbit_eV": 0.0, "states_at_fermi_level_with_spin_orbit_per_eV_per_atom": 0.03, "dimensions_of_bonding": 2, "is_polar": false, "nearest_neighbours_Å": {"Ge–Te": 2.81, "Sb–Te": 2.99}, "neighbours": {"Ge": "6 Te (3 at 2.81 and 3 at 3.25 Å)", "Sb": "6 Te (3 at 2.99 and 3 at 3.16 Å) [SbTe₆ octahedron, angles 84 to 93°]", "Te1": "6 Sb at 3.16 Å", "Te2": "3 Ge at 2.81 Å", "Te3": "3 Sb at 2.99 Å and 3 Ge at 3.25 Å"}, "lowest_mixture_of_other_formulas": [{"formula": "GeSbTe3", "space_group": "R-3", "share_of_atoms": 0.694, "formation_energy_eV_per_atom": -0.108, "structure_is_by_analogy": true}, {"formula": "GeSb6Te10", "space_group": "R-3m", "share_of_atoms": 0.236, "formation_energy_eV_per_atom": -0.123, "structure_is_by_analogy": true}, {"formula": "Ge", "share_of_atoms": 0.069}], "energy_above_that_mixture_meV_per_atom": 29}, "measured": ["Measured: density 6.441 g/cm³ (trigonal, X-ray density).", "Measured: density 6.35 g/cm³ (trigonal, single crystal, X-ray density).", "Measured: formation enthalpy -96.16 kJ/mol, or -0.1107 eV/atom (layered tetradymite-like, 298 K, silver-saturated, extrapolated from 455-505 K, EMF of galvanic cells).", "Measured: formation enthalpy -96.16 kJ/mol (layered tetradymite-like, 298 K, silver-saturated, extrapolated from 455-505 K, EMF of galvanic cells).", "Measured: optical gap 0.5 eV (hexagonal)."], "notes_on_the_results": {"notes": ["The states at the Fermi level are averaged over about 0.1 eV. Its bands overlap so little that this average may be what gives it most of them, so they and the Sommerfeld coefficient are only rough.", "The strongest bonds, judged by their lengths, form layers, and the shortest contact between those is Te–Te at 3.91 Å.", "Another structure of this formula, one from the Materials Project in space group P-3m1 too but with its atoms arranged differently, lies 5 meV per atom below the crystal. That structure has a formation energy of −0.080 eV per atom and 31.1 Å³ per atom, and is listed with 9 atoms in its primitive cell. On its own mesh of k-points, that structure's gap is 0.7 eV in r²SCAN+rVV10 (a full calculation, which looks between those k-points, may find it up to 1 eV narrower, or closed).", "No moments survive from a start with parallel spins.", "It has no gap, as the valence and conduction bands overlap, by at least 0.06 eV.", "With spin–orbit coupling any gap is at most 0.05 eV.", "Its bands, in r²SCAN+rVV10, touch or overlap only slightly, and that functional can close a real gap."]}, "run_times": {"relaxation_and_ground_state": ["r²SCAN+rVV10 single point, 3 runs (9 atoms): from 15 s (144 k-points, light settings) to 24 s (36 k-points, spin-polarised) on 4 vCPUs, summing to 58 s.", "r²SCAN+rVV10 relaxation, 2 runs (9 atoms): 63 s (162 k-points, 11 steps) and 67 s (441 k-points, 4 steps) on 16 vCPUs.", "r²SCAN+rVV10 single point with band energies, 3 runs (9 atoms, 225 k-points): from 14 s (bands at 52 k-points) to 38 s (bands at 308 k-points) on 16 vCPUs, summing to 71 s.", "r²SCAN+rVV10 single point with band energies (9 atoms, 225 k-points, bands at 23 k-points): 54 s on 4 vCPUs (Intel Xeon).", "r²SCAN+rVV10 single point with density of states (9 atoms, 98 k-points, 784-point k-mesh for the density of states): 7 s on 16 vCPUs (AMD EPYC).", "r²SCAN+rVV10+SOC single point with density of states (9 atoms, 98 k-points, 784-point k-mesh for the density of states): 2.4 min on 16 vCPUs (Intel Xeon).", "r²SCAN+rVV10+SOC single point with band energies, 2 runs (9 atoms, 98 k-points): 1.8 min (bands at 10 k-points) and 8.6 min (with a search for the band edges) on 16 vCPUs (Intel Xeon).", "Together these used 4.5 vCPU-hours."]}}